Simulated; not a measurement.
{"formula": "Ba2Au3InAl4", "space_group": "P-4m2", "property": "orbital make-up of the electronic states", "method": {"name": "r²SCAN, with Löwdin's projections of the states", "program": "our DFT code", "known_error": "In our tests on 61 crystals, our DFT code and VASP agreed within 0.05 eV on a centre and 1 point on a share nine times in ten, but another choice of orbitals often changes a share by 10 to 60% of itself, and typically moves a centre by 0.1 eV, or by 0.3 for an early metal's d and 0.7 for a metal's p."}, "notes": ["Our DFT code projects the states on free atoms' orbitals, made orthogonal by Löwdin's method, and our own script averages over energy, so counts and shares are approximate.", "A shell's centre is the mean energy of the middle 80% of its filled states, over all its element's atoms, and its marks are the means around their 10% and 90% points. Its count includes its share of the bonds, so a formally empty shell has one too.", "Energies are from the Fermi level, and states are counted down to −12 eV, or −17 for Ba 5p, In 5s, In 5p and Al 3p. A shell may have gaps between its marks, so its centre is a mean and needn't be a level. Weight in a distant band can pull a mark far out, and the centre too.", "Densities of states are of both spins, and are converged to about 5%, except beside narrow peaks and in dips. Those at the Fermi level are averaged over about 0.1 eV, so beside a steep edge they take in its tail.", "The rest of the states lies in shells that aren't named, such as most elements' outer s, or in no orbital, as between the atoms. Most metals' empty p shells aren't projected on, so their neighbours' counts and shares take in part of that weight.", "The empty d shell of Ba is projected on for the shares, and not for the counts.", "The d shell of Ba is wide enough to take in part of the neighbours' states, so its weight at the Fermi level can be too high.", "These states are calculated without spin–orbit coupling, which would split Au 5d, Ba 5p and In 5p."], "values": {"filled_shells": {"Ba 5p": {"electrons_per_atom": 5.9, "centre_eV": -13.29, "lower_mark_eV": -13.4, "upper_mark_eV": -12.1}, "Au 5d": {"electrons_per_atom": 9.6, "centre_eV": -5.06, "lower_mark_eV": -5.9, "upper_mark_eV": -4.0}, "In 5s": {"electrons_per_atom": 1.1, "centre_eV": -5.86, "lower_mark_eV": -8.3, "upper_mark_eV": -2.1}, "In 5p": {"electrons_per_atom": 2.4, "centre_eV": -3.01, "lower_mark_eV": -7.3, "upper_mark_eV": -0.6}, "Al 3p": {"electrons_per_atom": 2.4, "centre_eV": -2.71, "lower_mark_eV": -7.4, "upper_mark_eV": -0.3}}, "states_at_the_fermi_level_per_eV_per_atom": 0.48, "mean_states_per_eV_per_atom_in_ranges_from_the_fermi_level": {"−1.5 to 0 eV": 0.48, "−0.3 to 0 eV": 0.56, "0 to 0.3 eV": 0.45, "0 to 1.5 eV": 0.34}, "shares_at_the_fermi_level_percent": {"Al 3p": 47, "Ba 5d": 27, "In 5p": 6, "Au 5d": 5, "In 5s": 1, "the rest": 14}, "states_at_the_fermi_level_per_eV_per_atom_of_its_element": {"Ba 5d": 0.66, "Au 5d": 0.087, "In 5s": 0.038, "In 5p": 0.28, "Al 3p": 0.57}}, "structure": {"cell": {"a": 4.609, "c": 11.003}, "sites": [["Ba", "2g", 0, 0.5, 0.2539], ["Au", "1a", 0, 0, 0], ["Au", "2g", 0, 0.5, 0.6188], ["In", "1b", 0.5, 0.5, 0], ["Al", "1c", 0.5, 0.5, 0.5], ["Al", "1d", 0, 0, 0.5], ["Al", "2g", 0, 0.5, 0.8588]], "relaxed_in": "r²SCAN", "starting_structure": "a calculated one from the Alexandria database"}, "ground_state": {"method": "r²SCAN", "program": "our DFT code", "energy_above_hull_meV_per_atom": 54, "magnetic_order": "none"}, "notes_on_the_results": {"notes": ["Within 1.5 eV of the Fermi level the density of states, per eV and atom and averaged over about 0.1 eV, is highest (0.62) at −0.55 eV. It stays above half of that from −2.03 to +0.97 eV, which reaches beyond those 1.5 eV. Within 1.5 eV of the Fermi level it is lowest (0.23) at +1.40 eV."]}, "run_times": {"this_property": ["Our DFT code, r²SCAN single point with density of states, 2 runs (10 atoms, 256 k-points, 1,176-point k-mesh for the density of states): 28 to 35 s each on 16 vCPUs (AMD EPYC).", "Of these, the runs added for the analysis of the shells (methods run: r²SCAN) used 7.5 vCPU-minutes.", "Of these, the runs added for the analysis of the Fermi level (methods run: r²SCAN) used 9.3 vCPU-minutes.", "A calculation may also rest on runs that weren't added for it."]}}